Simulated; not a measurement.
{"formula": "C5H10N2O6", "space_group": "P2_1", "property": "effective masses", "method": {"name": "r²SCAN+rVV10 without spin–orbit coupling or phonons, as the bare bands' conductivity masses, averaged over each edge's carriers at 300 K", "program": "The DFT code and BoltzTraP2 26.3.1"}, "notes": ["A carrier's mass is the harmonic mean over directions.", "The distance to the next band is the least at one k-point, among the states within 0.1 eV of the edge.", "A density-of-states mass gives the effective density of states at 300 K, and can lie under the conductivity mass where a band isn't parabolic.", "Values are capped at 50 mₑ. A heavier mass is only rough, and the interpolation's noise can make it far too light.", "Coordinates of k are in the reciprocal axes of the conventional cell.", "The remaining notes are on the crystal's structure and ground state.", "In a crystal of molecules, the gap in r²SCAN+rVV10 was typically 35 to 45% narrower than by G₀W₀ in our tests."], "values": {"electron_mass_mₑ": 35, "electron_masses_by_direction_mₑ": {"along a": 23, "along b": 28, "normal to the ab plane": "over 50"}, "electron_density_of_states_mass_mₑ": 21, "effective_density_of_conduction_states_at_300_K_per_cm3": 2.4e+21, "conduction_bottom_at": "zone-boundary point k = (0, 0, 0.5)", "distance_to_the_next_conduction_band_eV": 0.0, "hole_mass_mₑ": 10, "hole_masses_by_direction_mₑ": {"along b": 5.0, "along a": 12, "normal to the ab plane": "over 50"}, "hole_density_of_states_mass_mₑ": 9.6, "effective_density_of_valence_states_at_300_K_per_cm3": 7.4e+20, "valence_top_at": "Γ", "distance_to_the_next_valence_band_eV": 0.0}, "structure": {"cell": {"a": 6.609, "b": 6.799, "c": 8.763, "beta": 93.74}, "sites": [["C", "2a", 0.0804, 0, 0.0189], ["C", "2a", 0.2662, 0.5041, 0.4568], ["C", "2a", 0.3004, 0.0525, 0.0224], ["C", "2a", 0.3207, 0.9537, 0.7432], ["C", "2a", 0.3812, 0.1003, 0.869], ["H", "2a", 0.1182, 0.4033, 0.8487], ["H", "2a", 0.1306, 0.3312, 0.2896], ["H", "2a", 0.135, 0.6706, 0.2839], ["H", "2a", 0.2357, 0.2093, 0.4526], ["H", "2a", 0.2454, 0.7993, 0.4401], ["H", "2a", 0.3547, 0.3282, 0.7213], ["H", "2a", 0.3288, 0.1776, 0.0989], ["H", "2a", 0.3389, 0.675, 0.699], ["H", "2a", 0.3867, 0.9315, 0.0765], ["H", "2a", 0.4522, 0.5892, 0.1167], ["O", "2a", 0.0334, 0.4895, 0.0967], ["O", "2a", 0.0227, 0.9614, 0.1572], ["O", "2a", 0.27, 0.0033, 0.6122], ["O", "2a", 0.3253, 0.2939, 0.8275], ["O", "2a", 0.3546, 0.5064, 0.5893], ["O", "2a", 0.3433, 0.7715, 0.7898], ["N", "2a", 0.2184, 0.3325, 0.3882], ["N", "2a", 0.2276, 0.6722, 0.3801]], "relaxed_in": "r²SCAN+rVV10", "starting_structure": "a measured one from the Crystallography Open Database"}, "ground_state": {"method": "r²SCAN+rVV10", "program": "dft", "energy_above_hull_meV_per_atom": 115, "magnetic_order": "none"}, "notes_on_the_results": {"notes": ["Electrons, whose edge lies at the zone-boundary point k = (0, 0, 0.5): 22.7 mₑ along a, 27.9 along b and 140 normal to the ab plane, with a harmonic mean of 34.6. Their density-of-states mass, with all bands and valleys, is 20.7 mₑ. At the edge's own wavevector, the next band lies 0.13 eV higher. Among the states within 0.1 eV of the edge, that vertical distance falls to zero.", "The valence band comes within 0.02 eV of its top at the zone-boundary point k = (0, 0, 0.5) too.", "Holes, whose edge lies at Γ: 5.03 mₑ along b, 11.7 along a and 150 normal to the ab plane, with a harmonic mean of 10.3. Their band comes within 0.02 eV of that edge at the zone-boundary point k = (0, 0, 0.5), where the gap counts as direct. Their density-of-states mass, with all bands and valleys, is 9.59 mₑ. At the edge's own wavevector, the next band lies 0.21 eV lower. Among the states within 0.1 eV of the edge, that vertical distance falls to zero.", "The remaining notes are on the crystal's structure and ground state.", "Its volume ends 5% smaller than in the measured structure from which it began. The calculation leaves out thermal and zero-point expansion."], "on_the_method": {"known_error": "We have no test on crystals of molecules or on bands as narrow as its electrons' and holes', whose masses depend strongly on the functional, and whose real carriers often hop as small polarons."}}, "run_times": {"this_property": ["r²SCAN+rVV10 single point with band energies, 6 runs (46 atoms, 24 k-points): from 7 s (bands at 1 k-point) to 53 s (bands at 320 k-points) on 16 vCPUs (AMD EPYC), summing to 3.2 min.", "BoltzTraP2, band interpolation and Boltzmann transport (46 atoms, 9 bands, 406 irreducible k-points): 5 s on 4 vCPUs (AMD EPYC).", "Together these used 52 vCPU-minutes."]}}